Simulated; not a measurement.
{"formula": "ZrNb3Sn2C2", "space_group": "P3m1", "property": "relaxed structure and formation energy", "method": {"name": "r²SCAN", "program": "dft", "known_error": "On alloys and other crystals with few anions or none in our tests, it missed measured formation enthalpies by 0.05 eV per atom and volumes by 1.5% on average. Its competing phases and elements may have used any of our builds. Put on one zero, their energies agreed within 0.13 meV per atom in nine of ten, but about one magnetic run in fifty ended in another state."}, "notes": ["A learned potential took the relaxation's first steps, and DFT finished it. No distortion of lower symmetry was looked for, except any that an order of spins or orbitals brings, so the crystal may be unstable against one.", "The values with spin–orbit coupling rest on a further run, with no atom moved. All the others leave it out.", "The hull is built from a list of measured and predicted phases of these elements, in the same method. Most of those were relaxed by a learned potential and then loosely by DFT, which in a few left the potential's cell as it was.", "In our tests the cohesive energies of 22 transition metals missed by 0.4 eV per atom on average, and a compound carries its elements' errors in proportion.", "The states at the Fermi level are averaged over about 0.1 eV.", "A label such as Nb1 counts that element's sites, in the structure's order.", "Our list of phases has no other structure of this formula, so none was compared.", "r²SCAN puts grey tin, the reference for Sn, about 0.1 eV per atom too far below white tin, the metal (against the real difference in Mehl et al., arXiv:2010.07168). So a metal's formation energy can be about 0.1 eV too high for each Sn atom, as our fit to measured intermetallics also finds, with a wide scatter. That changes its energy above the hull only where elemental Sn is a competing phase."], "structure": {"cell": {"a": 3.275, "c": 14.086}, "sites": [["Zr", "1a", 0, 0, 0], ["Nb", "1a", 0, 0, 0.3373], ["Nb", "1b", "1/3", "2/3", 0.4986], ["Nb", "1b", "1/3", "2/3", 0.8256], ["Sn", "1a", 0, 0, 0.6623], ["Sn", "1b", "1/3", "2/3", 0.1737], ["C", "1c", "2/3", "1/3", 0.4179], ["C", "1c", "2/3", "1/3", 0.9082]], "relaxed_in": "r²SCAN", "before_relaxation": {"source": "a calculated one from the Open Quantum Materials Database", "space_group": "P3m1", "cell": {"a": 3.284, "c": 14.183}, "sites": [["Zr", "1a", 0, 0, 0], ["Nb", "1a", 0, 0, 0.3365], ["Nb", "1b", "1/3", "2/3", 0.4984], ["Nb", "1b", "1/3", "2/3", 0.826], ["Sn", "1a", 0, 0, 0.6619], ["Sn", "1b", "1/3", "2/3", 0.1734], ["C", "1c", "2/3", "1/3", 0.4175], ["C", "1c", "2/3", "1/3", 0.9085]]}}, "values": {"formation_energy_eV_per_atom": -0.577, "energy_above_hull_meV_per_atom": 8, "cohesive_energy_eV_per_atom": 6.42, "band_gap_eV": 0.0, "states_at_fermi_level_per_eV_per_atom": 0.51, "unenhanced_sommerfeld_coefficient_mJ_per_K2_per_mol_of_atoms": 1.19, "density_g_per_cm3": 8.01, "volume_Å3_per_atom": 16.36, "magnetic_order": "none", "formation_energy_with_spin_orbit_eV_per_atom": -0.578, "band_gap_with_spin_orbit_eV": 0.0, "states_at_fermi_level_with_spin_orbit_per_eV_per_atom": 0.51, "dimensions_of_bonding": 3, "is_polar": true, "nearest_neighbours_Å": {"Nb–C": 2.21, "Zr–C": 2.29, "Nb–Sn": 2.98}, "neighbours": {"Zr": "3 C at 2.29 Å, 3 Sn at 3.09 Å, 3 Nb at 3.10 Å and 6 Zr at 3.28 Å", "Nb1 and Nb2": "3 C at 2.21 Å, 9 Nb at 2.96 to 3.28 Å and 3 Sn at 2.98 Å", "Nb3": "3 C at 2.22 Å, 3 Sn at 2.98 Å, 3 Zr at 3.10 Å and 6 Nb at 3.28 Å", "Sn1": "6 Nb at 2.98 Å and 6 Sn at 3.28 Å [anticuboctahedron]", "Sn2": "3 Nb at 2.98 Å, 3 Zr at 3.09 Å and 6 Sn at 3.28 Å [anticuboctahedron]", "C1": "6 Nb at 2.21 Å [CNb₆ octahedron, angles 84 to 96°]", "C2": "3 Nb at 2.22 Å and 3 Zr at 2.29 Å [CNb₃Zr₃ octahedron, angles 87 to 95°]"}, "lowest_mixture_of_other_formulas": [{"formula": "Nb2SnC", "space_group": "P6_3/mmc", "share_of_atoms": 0.625, "formation_energy_eV_per_atom": -0.486, "structure_is_from": "the Materials Project"}, {"formula": "Zr4Nb2Sn3C3", "space_group": "C2/c", "share_of_atoms": 0.375, "formation_energy_eV_per_atom": -0.75, "structure_is_from": "OQMD"}], "energy_above_that_mixture_meV_per_atom": 8}, "notes_on_the_results": {"notes": ["Through its 3 C, Zr shares edges with 3 Nb, and corners with 6 Zr (Zr–C–Zr 91°) and 3 Nb. Through their 3 C, Nb1 and Nb2 each share edges with 3 Nb, and corners with 9 Nb (Nb–C–Nb 96 to 180°). Through its 3 C, Nb3 shares edges with 3 Zr, and corners with 3 Zr and 6 Nb (Nb–C–Nb 95°). That count leaves out Sn.", "The formation energy is relative to ω-Zr (lower in r²SCAN than its usual form), bcc Nb, grey Sn and graphite.", "No lower state came from starting with parallel or opposed spins."]}, "run_times": {"relaxation_and_ground_state": ["The learned potential PET-MAD, first guess at the structure, which DFT may not use (8 atoms): 14 s on 4 vCPUs (AMD EPYC).", "r²SCAN single point, 8 runs: from 10 s (8 atoms, 288 k-points, light settings) to 33 s (8 atoms, 900 k-points) on 4 vCPUs (AMD EPYC), summing to 2.6 min.", "r²SCAN single point, 2 runs (16 atoms, spin-polarised, light settings): 12 s (144 k-points) and 22 s (162 k-points) on 16 vCPUs (AMD EPYC).", "r²SCAN relaxation (8 atoms, 288 k-points, 5 steps): 18 s on 4 vCPUs (AMD EPYC).", "r²SCAN relaxation (8 atoms, 900 k-points, 4 steps): 14 s on 16 vCPUs (AMD EPYC).", "r²SCAN single point with band energies (8 atoms, 432 k-points, bands at 221 k-points): 15 s on 16 vCPUs (AMD EPYC).", "r²SCAN single point with density of states (8 atoms, 162 k-points, 1,296-point k-mesh for the density of states): 16 s on 4 vCPUs (AMD EPYC).", "r²SCAN+SOC single point with density of states (8 atoms, 162 k-points, 1,296-point k-mesh for the density of states): 18 s on 16 vCPUs (AMD EPYC).", "Together these used 35 vCPU-minutes."]}}